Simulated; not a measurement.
{"formula": "ScNbCoRu", "space_group": "P4mm", "property": "optical response and colour of a metal", "method": {"name": "r²SCAN", "program": "dft", "known_error": "In our tests on 21 metals, its reflectance near 633 nm missed the measured one by 4 percentage points in the median, but by 19 to 28 in copper, TiN and AuAl₂, and in an earlier test by 38 in VN."}, "notes": ["The spectrum is that of independent particles, without local fields or spin–orbit coupling. The free electrons' damping isn't calculated, but taken as 0.1 eV. The transitions between bands are smeared by 0.1 eV, and their lifetimes, which would smooth peaks and dips, are left out.", "A reflectance is a flat surface's at normal incidence, and the colour is that of its mirror reflection in daylight. They and ε are means over polarisations. The film is free-standing and has that mean ε, and the sunlight is AM1.5G. The sphere is far smaller than the wavelength, and a value for a range is a mean over photon energy.", "These are the figures of the magnetic order that is given, and can change much with that order. The plasma energy and colour can be far off if the moments are false.", "The lowest plasmon is taken as the first energy at which ε₁ rises through zero with an ε₂ under 2, or under 5 if that zero is sharp. The strongest peak of energy loss can lie far higher. Over 8 eV ε₁ often grazes zero, so the plasmon can be many eV wide, and another zero could have counted. Its energy hasn't been tested against measurement.", "The remaining notes are on the crystal's structure and ground state.", "r²SCAN puts the magnetic metals Cr, Fe and Co too low in energy beside many of their compounds, so one that has been made can seem unstable, most of all where that element is among its competing phases.", "r²SCAN can give a metal moments that are too large, or that the real one lacks, and can choose the wrong order."], "values": {"unscreened_plasma_energy_of_free_electrons_eV": 3.86, "least_unscreened_plasma_energy_over_polarisations_eV": 3.24, "polarisation_of_plasmon_and_onset": "across c", "lowest_plasmon_eV": 13.32, "interband_onset_eV": null, "reflectance_percent": {"450 nm": 55, "550 nm": 54, "633 nm": 51, "650 nm": 51}, "permittivity_at_633_nm": {"ε1": 13, "ε2": 22}, "interband_ε2": {"0.5 eV": 36, "0.75 eV": 13, "1 eV": 13, "1.25 eV": 20, "1.5 eV": 23, "2 eV": 22, "3 eV": 22, "5 eV": 14}, "colour_CIELAB": {"L*": 78, "a*": -2, "b*": -1, "C*": 2}, "sunlight_absorbed_by_an_opaque_piece_percent": 46, "daylight_through_a_10_nm_film_percent": 16, "width_of_hyperbolic_range_eV": 0.0, "absorption_of_a_small_sphere_in_water_um2_per_um3": {"400 to 700 nm": 8.8, "700 to 1350 nm": 4.1}, "mean_interband_ε2_from_800_to_2500_nm": 19}, "structure": {"cell": {"a": 3.138, "c": 6.367}, "sites": [["Sc", "1a", 0, 0, 0], ["Nb", "1a", 0, 0, 0.4918], ["Co", "1b", 0.5, 0.5, 0.2608], ["Ru", "1b", 0.5, 0.5, 0.729]], "relaxed_in": "r²SCAN", "starting_structure": "a calculated one from the Alexandria database"}, "ground_state": {"method": "r²SCAN", "program": "dft", "energy_above_hull_meV_per_atom": 22, "magnetic_order": "ferromagnetic"}, "notes_on_the_results": {"notes": ["The free electrons' plasma energy is 3.86 eV (4.1 across c and 3.2 along c). The plasmon is given for light polarised across c, where the crystal conducts best. That polarisation's ε₁ first rises through zero at 0.89 eV, but with an ε₂ of 13 that is too damped to count as a plasmon. The lowest zero that is sharp, or has little loss, is the plasmon at 13.32 eV.", "Up to 8 eV, the mean ε₂ of the transitions between bands has a local peak of 27 at 2.4 eV. For light polarised across c, the ε₂ of the transitions between bands is already over 1 at 0.3 eV, the lowest energy that is looked at, so no onset is given. A clear window, in which it stays under 1 just above the plasmon, is looked for only where the plasmon lies under 5 eV.", "At 633 nm, depending on the polarisation, it reflects 50% across c and 52% along c, a contrast of 2 points.", "Between 0.5 and 5 eV, a small sphere of it in water absorbs with its most prominent peak at 0.87 eV, where its cross-section for each volume is 6.4 μm² per μm³ and ε is −2.5 + 13i for the polarisation that absorbs most. By 5 eV that cross-section has risen further, to 35. The sphere's plasmon needs ε₁ near −3.5 and a small ε₂.", "From 3.67 eV to 3.82 eV, ε₁ is negative for one polarisation and positive for another, and that is the widest of several such stretches. But to count as hyperbolic it has to be larger in size than ε₂ in both, and no such range is 0.05 eV wide. Within that stretch it comes nearest at 3.73 eV, where ε is −1.2 + 23i across c and 1.3 + 22i along c."]}, "run_times": {"this_property": ["r²SCAN single point with independent-particle optics (4 atoms, 3,456 k-points, 70 bands, k·p interpolation between the k-points, spin-polarised): 3.4 min on 4 vCPUs (AMD EPYC)."]}}